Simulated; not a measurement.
{"formula": "Ba2LaCu2TaO8", "space_group": "P4/mmm", "property": "surface energy and band edges", "of": {"face": "(1 0 0)", "terminations": ["Ba2LaO3, with Cu2TaO5 at 1.98 Å beneath it as cut", "Cu2TaO5, with Ba2LaO3 at 1.98 Å beneath it as cut"]}, "method": {"name": "r²SCAN on a slab", "program": "dft"}, "notes": ["Those differ slightly, which adds to the error of any difference between the runs, and can by itself fail a check.", "The cut breaks 16.7 Ba–O (2.83 to 3.07 Å), 4.2 Cu–O (1.99 Å), 4.2 La–O (2.53 Å) and 2.1 Ta–O (1.99 Å) bonds per nm², for the two new faces together.", "The slab's two sides differ, so its energy and stress are their means, and any pair of numbers is in the order of the terminations.", "The slab is bare and stoichiometric. A learned potential (PET-OMat) chose its cut.", "The values leave out spin–orbit coupling.", "The remaining notes are on the crystal's structure and ground state.", "r²SCAN can choose the wrong magnetic order, or give one to a crystal that really has none."], "caution": "Some of these results are doubtful; see the notes after them.", "values": {"mean_surface_energy_J_per_m2": null, "ionisation_energy_eV": null, "electron_affinity_eV": null}, "structure": {"cell": {"a": 3.971, "c": 12.07}, "sites": [["Ba", "2g", 0, 0, 0.3055], ["La", "1a", 0, 0, 0], ["Cu", "2h", 0.5, 0.5, 0.1447], ["Ta", "1d", 0.5, 0.5, 0.5], ["O", "2e", 0, 0.5, 0.5], ["O", "2h", 0.5, 0.5, 0.3373], ["O", "4i", 0, 0.5, 0.1303]], "relaxed_in": "r²SCAN", "starting_structure": "a calculated one from the Materials Project", "slab": {"atoms": 140, "thickness_A": 19.9, "surface_cell": {"a": 7.94, "b": 12.07, "gamma": 90.0}}}, "ground_state": {"method": "r²SCAN", "program": "dft", "energy_above_hull_meV_per_atom": 0, "magnetic_order": "antiferromagnetic"}, "notes_on_the_results": {"notes": ["As cut, the slab seems to have an electric field inside, from a polar cut or from charge that passes between its sides, and it wasn't relaxed. Another termination of this face needn't have one. Such a field tilts a slab's levels, and makes its energy depend on its thickness. So its figures are unreliable, and none is given as a value.", "The remaining notes are on the crystal's structure and ground state.", "Without a U, the gap in r²SCAN of a compound with moments on an open d shell can be several times too narrow."], "on_the_method": {"known_error": "None applies, since it gives no value."}}, "run_times": {"this_property": ["The learned potential PET-OMat, first guess at the structure, which DFT may not use (28 atoms): 7 s on 4 vCPUs (Intel Xeon).", "The learned potential PET-OMat, screening and relaxations of candidate slabs, 6 runs: from 11 s (at most 96 atoms) to 14 min (at most 200 atoms, 7 faces) on 16 vCPUs, summing to 27 min.", "r²SCAN relaxation in a fixed cell, 5 runs (spin-polarised, cell with vacuum): from 8.1 min (112 atoms, 6 k-points, 7 steps) to 17 min (168 atoms, 9 k-points, 7 steps) on 16 vCPUs (AMD EPYC), summing to 58 min.", "r²SCAN relaxation in a fixed cell (112 atoms, 15 k-points, spin-polarised, cell with vacuum, 12 steps): 15 min on 32 vCPUs (AMD EPYC).", "r²SCAN single point, 13 runs (spin-polarised): from 14 s (28 atoms, 75 k-points) to 13 min (168 atoms, 8 k-points, cell with vacuum) on 16 vCPUs (AMD EPYC), summing to 45 min.", "r²SCAN single point, 3 runs (28 k-points, spin-polarised, cell with vacuum): from 8.9 min (112 atoms) to 32 min (168 atoms) on 32 vCPUs, summing to 50 min.", "r²SCAN single point with band energies, 2 runs (spin-polarised): 17 s (28 atoms, 75 k-points, bands at 1 k-point) and 22 min (168 atoms, 8 k-points, bands at 15 k-points, cell with vacuum) on 16 vCPUs (AMD EPYC).", "r²SCAN single point with band energies (28 atoms, 18 k-points, bands at 1 k-point, spin-polarised): 28 s on 4 vCPUs (AMD EPYC).", "HSE06 single point with band energies (28 atoms, 18 k-points, bands at 4 k-points, spin-polarised): 75 s on 16 vCPUs (AMD EPYC).", "HSE06 single point, with its SCF unconverged, 2 runs (112 atoms, 3 k-points, spin-polarised, cell with vacuum): 36 to 89 min each on 32 vCPUs (Intel Xeon).", "r²SCAN relaxation in a fixed cell, unfinished (168 atoms, 15 k-points, spin-polarised, cell with vacuum): 11 h on 32 vCPUs (AMD EPYC).", "r²SCAN single point, with its SCF unconverged (140 atoms, 12 k-points, spin-polarised, cell with vacuum): 4.9 h on 16 vCPUs (AMD EPYC).", "r²SCAN single point, 2 runs (140 atoms, spin-polarised, cell with vacuum): 3.8 h (35 k-points) and 4.6 h (12 k-points) on 32 vCPUs.", "Together these used 852 vCPU-hours.", "These runs were for 5 cuts of its faces together."]}}